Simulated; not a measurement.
{"formula": "GaN", "space_group": "F-43m", "property": "the electronic and static permittivities, Born charges and optical vibrations at Γ", "method": {"name": "the dielectric response, starting from the crystal as relaxed in PBEsol", "program": "our DFT code", "run_in": "PBEsol", "as_run": ["Our DFT code calculated the response to a field and the vibrations at Γ by perturbation theory in PBEsol, for the relaxed crystal. The k-mesh may be coarse for the vibrations. It wasn't refined further, since a small error in their forces would change the static permittivity by under 4%."], "by_quantity": ["birefringence: PBEsol, of the electrons alone, at long wavelengths; in size", "refractive index: PBEsol, of the electrons alone, at long wavelengths"], "in_general": "Perturbation theory gives the electronic permittivity and, except in most magnets, the Born charges. Where it can't take the ground state's functional, another stands in. Harmonic vibrations give the ions' part. Against measurements, r²SCAN's electronic permittivity was typically 5% off (HSE06's 2%), at worst 31% high or 66% low, and the top frequency 3%. Across 120 crystals, r²SCAN's static permittivity was typically 4% off below 20, and 21% above. Our DFT code gives the electrons' response and force constants. A repeat uses VASP. Our own scripts take slopes where runs give only forces or Berry phases, impose symmetry and sum rules, find the modes, and apply Gonze and Lee's formulas."}, "caution": "Some of these results are doubtful; see the notes after them.", "structure": {"cell": {"a": 4.498}, "sites": [["Ga", "4a", 0, 0, 0], ["N", "4c", 0.25, 0.25, 0.25]], "relaxed_in": "PBEsol", "starting_structure": "a calculated one from the Open Quantum Materials Database"}, "values": {"electronic_permittivity": 6.01, "static_permittivity": 10.6, "refractive_index": 2.451, "birefringence": 0, "lowest_optical_vibration_at_Γ_in_cm⁻¹": 537, "highest_vibration_at_Γ_without_the_longitudinal_shift_in_cm⁻¹": 537, "highest_vibration_at_Γ_with_the_longitudinal_shift_in_cm⁻¹": 712}, "notes_on_the_results": {"notes": ["Our DFT code calculated the response to a field and the vibrations at Γ by perturbation theory in PBEsol, for the relaxed crystal. The k-mesh may be coarse for the vibrations. It wasn't refined further, since a small error in their forces would change the static permittivity by under 4%.", "Electronic permittivity ε∞, with the ions held: 6.01. Well below the gap and above the vibrations, the mean gives a refractive index of 2.451.", "Born charges in e, as means over directions: Ga +2.66, N −2.66.", "Static permittivity, with the ions free and the cell held: 10.6. The ions' part comes from the vibration at 537 cm⁻¹, whose kinetic energy is 83% N and 17% Ga.", "Optical vibrations at Γ, without the longitudinal shift, in cm⁻¹: 537* (×3). Those marked * are infrared-active. With the field that a long polar wave brings, the highest frequency in any direction is 712 cm⁻¹."]}, "run_times": {"this_calculation": ["Our DFT code, PBEsol DFPT Γ-point phonons, permittivity and Born charges with their ground state (2 atoms, 9×9×9 k-mesh, 10×10×10 k-mesh for the field's response in a reduced basis): 18 s on 4 vCPUs (AMD EPYC)."]}}